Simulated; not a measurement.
{"formula": "In4Te3", "space_group": "Pnnm", "property": "relaxed structure and ground state", "method": {"name": "BEEF-vdW", "program": "VASP 6.6.1", "in_general": "The crystal is relaxed with density functional theory in VASP, a plane-wave PAW code, using BEEF-vdW, a nonlocal van der Waals functional that was trained on molecules, solids and surfaces, with spin. DFT starts from a learned potential's guess (PET-MAD or PET-OMat) where that lies near the starting structure, and from the starting structure too where the guess goes far. A few collinear magnetic orders are tried wherever a moment survives, and the relaxation keeps the starting symmetry unless such an order lowers it. All this is at 0 K, for perfectly ordered crystals, without zero-point energy, spin–orbit coupling or a Hubbard U. VASP gives the energies, forces and stresses, and our own optimiser moves the atoms and the cell, with the stress corrected for the finite cutoff.", "caveats": ["Spin–orbit coupling, which is left out, may narrow or close this gap. In our tests on 257 tellurides, pooled over methods from PBE and r²SCAN to hybrids and G₀W₀, it took 0.2 eV off the gap in the median, and up to 0.6."]}, "values": {"volume_Å3_per_atom": 35.44, "density_g_per_cm3": 5.64, "formation_energy_eV_per_atom": -0.301, "band_gap_eV": 0.14, "least_direct_gap_eV": 0.14, "magnetic_order": "none"}, "structure": {"cell": {"a": 13.247, "b": 16.505, "c": 4.538}, "sites": [["In", "4g", 0.0263, 0.1862, 0], ["In", "4g", 0.1105, 0.4294, 0], ["In", "4g", 0.1471, 0.0414, 0], ["In", "4g", 0.1578, 0.7173, 0], ["Te", "4g", 0.3541, 0.4308, 0], ["Te", "4g", 0.3581, 0.1013, 0], ["Te", "4g", 0.364, 0.7765, 0]], "relaxed_in": "BEEF-vdW", "starting_structure": "a measured one from the Crystallography Open Database", "before_relaxation": {"space_group": "Pnnm", "cell": {"a": 12.756, "b": 15.63, "c": 4.441}, "sites": [["In", "4g", 0.0248, 0.1831, 0], ["In", "4g", 0.1019, 0.4276, 0], ["In", "4g", 0.1459, 0.036, 0], ["In", "4g", 0.1551, 0.7154, 0], ["Te", "4g", 0.3519, 0.4223, 0], ["Te", "4g", 0.3605, 0.0965, 0], ["Te", "4g", 0.3626, 0.7739, 0]]}}, "measured": ["Measured at an unlisted temperature: a = 12.756 Å, b = 15.630 Å and c = 4.441 Å (Hogg and Sutherland, Acta Crystallographica B 29, 2483, 1973; COD 2106339). The relaxed volume is 12.1% larger. In the measured cell, the relaxed fractional coordinates put every atom within 0.14 Å of its measured place."], "notes_on_the_results": {"notes": ["Relaxed In₄Te₃: space group Pnnm, 28 atoms in the primitive cell, 35.44 Å³ per atom, 5.64 g/cm³", "Neighbours: In1 has 2 In at 2.88 and 2.91 Å and 2 Te at 3.08 Å [2 more Te at 3.75 Å]. In2 has 5 Te (1 at 3.23, 2 at 3.41 and 2 at 3.66 Å) [2 more Te at 4.07 Å]. In3 and In4 have 1 In at 2.88 to 2.91 Å and 3 Te at 2.90 to 2.98 Å [InTe₃, with angles of 99, 102 and 106°]. Te1 has 3 In (2 at 2.91 and 1 at 3.23 Å). Te2 has 5 In (1 at 2.96, 2 at 2.98 and 2 at 3.66 Å). Te3 has 5 In (1 at 2.90, 2 at 3.08 and 2 at 3.41 Å).", "DFT ends in this structure both from the starting structure and from a learned potential's guess.", "Formation energy: −0.301 eV per atom, from tetragonal In (space group I4/mmm) and trigonal Te (space group P3_121).", "Magnetism: no moments survive from a start with parallel spins.", "Band gap (BEEF-vdW): 0.14 eV, direct, at Γ. Spin–orbit coupling, which is left out, may narrow or close this gap. In our tests on 257 tellurides, pooled over methods from PBE and r²SCAN to hybrids and G₀W₀, it took 0.2 eV off the gap in the median, and up to 0.6."]}, "run_times": {"this_calculation": ["The learned potential PET-MAD, first guess at the structure, which DFT may not use (28 atoms): 17 s on 4 vCPUs (AMD EPYC).", "VASP, BEEF-vdW single point, 2 runs (28 atoms, 6 k-points, spin-polarised, light settings): 4.0 to 4.4 min each on 32 vCPUs (AMD EPYC).", "The learned potential PET-OMat, finite-difference Hessian to precondition DFT's relaxation, 4 runs (28 atoms): 14 to 18 s each on 4 vCPUs (AMD EPYC), summing to 63 s.", "VASP, BEEF-vdW relaxation, 4 runs (28 atoms): from 19 min (6 k-points, 6 steps) to 43 min (8 k-points, 4 steps) on 32 vCPUs (AMD EPYC), summing to 2.2 h.", "VASP, BEEF-vdW single point with band energies (28 atoms, 24 k-points, bands at 60 k-points): 32 min on 32 vCPUs (Intel Xeon).", "Together these used 92 vCPU-hours."]}}